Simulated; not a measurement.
{"title": "A matched pair for the selective deposition of Mo: MoOCl₄, with no inhibitor, on TiC(100) and on SiO₂", "precursor": "MoOCl₄ [tetrachlorooxomolybdenum]", "co-reactant": "H₂ [hydrogen]", "series": ["Selective deposition: MoOCl₄ [tetrachlorooxomolybdenum], with no inhibitor, on two surfaces. The first is each member in turn, and the second is amorphous SiO₂ with 4.1 OH per nm²", "Selective deposition: each precursor, with no inhibitor, on two surfaces. The first is bare TiC(100), and the second is amorphous SiO₂ with 4.1 OH per nm²"], "method": "Plane-wave PAW DFT, on periodic slabs. Learned potentials quenched any glass and proposed the poses and paths, and r²SCAN+rVV10 refined the lowest, so it gives the structures, bond lengths and charges. The other functionals' energies are single points on those structures, with hybrids only where the slab has a gap. A lower pose or path may exist, and only a few sorts of first reaction were searched.", "known_errors": "Such calculations failed our test of whether they predict a measured selectivity. A kinetic rule, which we fixed beforehand, turned their energies into a call of growth on one surface, on the other, or with no selectivity. It was right for 22 of 50 published cases (44%), where always saying “no selectivity” is right for 25. Of the 25 selective cases it got 6 and had 3 backwards, and it called 9 of the other 25 selective. Where all the functionals agreed it was right for 19 of 38. On 24 further cases it got 11, as does that same guess. This tests the slabs, the energies and that rule together, and says nothing of any one energy's accuracy. The simpler comparisons of rates that are given here weren't tested themselves, and neither they nor the methods' agreement should be read as a forecast of whether or where a film grows. Each surface is one small, ideal patch, which is taken to stay as it is. A rate is that of the most reactive site that was found, however scarce, so a face with few such sites can seem as reactive as one with many. Steps, grain boundaries, dirt, later reactions, the precursor's decomposition in the gas and the growth of nuclei are left out, so a ratio of first steps' rates isn't a film's selectivity. This method's transition states missed our check against measurements: r²SCAN+rVV10 put 18 of 19, mostly of small molecules on silicon and metals, lower against the gas than experiments do, and was off by 0.38 eV on average (76% of their mean size, or 3.7 decades in a rate at 250 °C), and rev-vdW-DF2 by 0.30 eV (59%). A second check judged r²SCAN+rVV10's mean errors by pass marks that we fixed beforehand. Its measurements are mostly of small molecules, and its desorptions mostly of weakly bound ones, near 200 K. The 55 free-energy barriers to desorption from metals were 22% off, mostly too high, which passes, but is no better than guessing one value for all (rev-vdW-DF2 was 30% off, mostly too low, and misses). Without Au and Ag r²SCAN+rVV10's error is 32%, which would miss. The 31 on bare oxides and graphite were 18% off, which passes (rev-vdW-DF2 was 29% off, and misses). The 20 prefactors of desorption were 1.5 decades off, mostly too high, which only just passes, but is no better than guessing one value for all. The 16 free-energy barriers to a first reaction on metals were 26% off, mostly too low, which misses (rev-vdW-DF2 was 26% off, mostly too low, and misses). The 14 free-energy barriers to a layer's decomposition on metals were 51% off, mostly too high, which misses, and is no better than guessing one value for all (rev-vdW-DF2 was 50% off, and misses). The worst was four times too high, in a perfect layer that left its fragments no free site, and 3 more layers gave no value. The 10 chances that a precursor reacts at a collision were 4.2 decades off, too high in 8, which misses, and is no better than guessing one value for all (rev-vdW-DF2 was 4.0 decades off, too high in 8, and misses). About half of those references are our estimates from the dose that saturates a face, whereas the calculation is for its best site. The 12 chances that H₂ or CH₄ reacts at a collision with a metal were 1.6 decades off, too high in 12, which passes (rev-vdW-DF2 was 1.0 decades off, too high in 10, and passes). The 43 full layers' densities were 27% off, which misses. On metals the outcome was right for 42 of 43 molecules that react on heating, and 18 of 27 that leave whole, which misses. Another 5 of its slowest cases hadn't ended. No rate was checked for a precursor of Mo, Ru or Hf, on a native oxide, or for any precursor on a layer. The SiO₂ slab isn't in its lowest form. The values here count from the slab as it was prepared, unless they say otherwise.", "definitions": "Energies are electronic ones, in eV, with no zero-point term. A binding energy, a top and a reaction energy count from the surface and the molecule apart, and are negative where they lie lower. A reaction's top is its highest saddle, or what stands in for one, and its products may lie higher still. Its barrier is that top above the whole molecule's bound state, as it's given. No barrier was searched between that state and the gas or a path's start, so the desorption barrier is taken as the binding's size. A reaction's values are those of the site where its path was followed, and its product may lie lower at another. A table of the fastest reaction's rates takes each method's own fastest at each temperature. A star marks what is bound to the surface, and ·H a molecule or ligand that has taken up a hydrogen.", "rates": {"about": "Rates are by transition-state theory, from each named method's energies on r²SCAN+rVV10's structures, with a value for each temperature. The spread is the range of the methods' logarithms. rev-vdW-DF2 and optB88-vdW are close kin, so their agreement shows little. Gases are ideal, with their translation, rigid rotation, symmetry number and spin. Calculated vibrations are r²SCAN+rVV10's harmonic ones, of the whole molecule and of the surface's light atoms that it engages. A small imaginary one counts as real, and any under 50 cm⁻¹ is raised to that. Estimated vibrations come from a rule of ours, which turns a gas's rigid motions into soft vibrations and is fitted to calculated ones, so their prefactors are only typical ones. On 919 calculated states, most of them outside that fit, it misses the free energy's thermal part by 12% on average (about 13-fold in a rate at 280 °C), and by far more with bulky ligands, so it's shifted to match a like calculated state where there is one. Where H₂ meets a precursor's fragment, the estimate for a top or an added product is instead the median of the like calculated ones, which misses those by 7% on average. Every site is taken to cover 0.2 nm², to match the calculated one, to ignore its neighbours and to trap each molecule that strikes it while it's empty. Desorption follows from that by detailed balance. “At once” marks a constant over kT/h, about 10¹³ s⁻¹, where this theory fails and no spread is given. A reaction's rate is how fast an unreacted site is converted for good, if that were its only reaction. A product can fall back until its by-product leaves, or until a further step uses it up, which is assumed to take a second. Only the time that a site spends unreacted is counted, so a rate can exceed that step's. The rate includes the wait for a molecule, so it can't exceed the collisions, and methods that all reach that limit may still differ on the barrier. Tunnelling, other conformers and a weakly bound molecule's free gliding are left out, so the spread isn't the whole error. These are single steps on an ideal face, and not rates of growth.", "celsius": [250, 400, 550], "pressures_Pa": {"precursor": 10, "co-reactant": 100}}, "surfaces": {"TiC(100)": {"is": "bare TiC(100)", "work_function_eV": {"r²SCAN+rVV10": 4.5}}, "SiO₂": {"is": "amorphous SiO₂ with 4.1 OH per nm²", "note": "This is one patch of 1.5 nm² of one glass, whose sites differ from each other and from other patches'. It has strained small rings, and hollows about 5 Å deep.", "slab's_band_edges_from_the_vacuum_eV": {"r²SCAN+rVV10": {"highest_filled": -8.15, "lowest_empty": -1.93}, "HSE06-D3(BJ)": {"highest_filled": -9.09, "lowest_empty": -1.75}}}}, "precursor_on_the_clean_surfaces": {"TiC(100)": {"cell": "1.21 nm², 104 atoms before the gas, 3×3 k-points and 540 eV", "whole_molecule": {"held_by": "1 bond between its Mo and the face's C, 3 bonds between its Cl and the face's Ti and 1 bond between its O and the face's Ti", "shortest_distances_Å": {"its Mo to the face's C": 2.06, "its Cl to the face's Ti": 2.42, "its O to the face's Ti": 2.07}, "its_most_stretched_bond": "Mo–Cl, by 14%", "bader_charge_of_the_bound_molecule_e": -1.0, "binding_energy_eV": {"r²SCAN+rVV10": -3.86, "rev-vdW-DF2": -3.53, "optB88-vdW": -3.66, "spread": "0.33 eV (9%)"}, "vibrations": "calculated", "desorption": {"log10_prefactor_per_second_at_400_C": 18.5, "log10_rate_constant_per_second": {"r²SCAN+rVV10": [-17.4, -9.4, -4.3], "rev-vdW-DF2": [-14.2, -6.9, -2.3], "optB88-vdW": [-15.5, -7.9, -3.1], "spread": [3.2, 2.5, 2.0]}}}, "fastest_reaction_by_r²SCAN+rVV10_at_400_C": {"equation": "MoOCl₄ → MoOCl₃* + Cl*", "doubts": ["Some of these results are doubtful; see the notes after them."], "sort": "scission of its Mo–Cl bond", "lengths_at_its_top_Å": {"Mo–Cl, parting": 3.62}, "bader_charge_of_the_gas's_atoms_at_its_end_e": -1.28, "barrier_eV": {"r²SCAN+rVV10": 0.66}, "top_eV": {"r²SCAN+rVV10": -3.2, "rev-vdW-DF2": -2.91, "optB88-vdW": -3.06, "spread": "0.29 eV (9%)"}, "reaction_energy_eV": {"r²SCAN+rVV10": -4.02, "rev-vdW-DF2": -3.67, "optB88-vdW": -3.84, "spread": "0.35 eV (9%)"}, "vibrations": "calculated", "log10_prefactor_per_second_at_400_C": 12.9, "notes_on_the_results": {"doubts": ["By r²SCAN+rVV10 at 400 °C its product mostly falls back, so its rate rests on the assumed further step, and would be higher if that is quicker."]}}, "log10_rate_of_the_fastest_reaction_per_site_per_second": {"r²SCAN+rVV10": [1.6, 2.1], "rev-vdW-DF2": [1.4, 1.1, 2.4], "optB88-vdW": [1.7, 1.4]}, "other_reactions": [{"equation": "MoOCl₄ → MoCl₄* + O*", "doubts": ["Some of these results are doubtful; see the notes after them."], "r²SCAN+rVV10": {"top_eV": -2.1, "reaction_energy_eV": -4.5}, "notes_on_the_results": {"doubts": ["Its reaction energy is that of a lower form of the product, to which no way was calculated."]}}]}, "SiO₂": {"cell": "1.45 nm², 101 atoms before the gas, 1×1 k-points and 540 eV", "whole_molecule": {"held_by": "1 bond between its Mo and the face's O and 1 hydrogen bond between its Cl and the face's H", "shortest_distances_Å": {"its Mo to the face's O": 2.42, "its Cl to the face's H": 2.36}, "its_most_stretched_bond": "Mo–Cl, by 4%", "bader_charge_of_the_bound_molecule_e": -0.02, "binding_energy_eV": {"r²SCAN+rVV10": -0.96, "optB88-vdW": -0.95, "HSE06-D3(BJ)": -0.97, "ωB97M-V": -0.99}, "vibrations": "calculated", "desorption": {"log10_prefactor_per_second_at_400_C": 17.2, "log10_rate_constant_per_second": {"r²SCAN+rVV10": [9.2, 11.0, 12.1], "rev-vdW-DF2": [10.9, 12.3, 13.2], "optB88-vdW": [9.3, 11.0, 12.1], "HSE06-D3(BJ)": [9.0, 10.9, 12.0], "ωB97M-V": [8.9, 10.7, 11.9], "spread": [2.0, 1.6, 1.3]}}}, "fastest_reaction_by_r²SCAN+rVV10_at_400_C": {"equation": "O–H* + MoOCl₄ → O–MoOCl₃* + HCl", "doubts": ["Some of these results are doubtful; see the notes after them."], "sort": "exchange of its Cl with the face's O–H", "lengths_at_its_top_Å": {"O–Mo, forming": 3.18}, "barrier_eV": {"r²SCAN+rVV10": 0.66, "rev-vdW-DF2": 0.58, "HSE06-D3(BJ)": 0.63, "ωB97M-V": 0.68}, "top_eV": {"r²SCAN+rVV10": -0.3, "rev-vdW-DF2": -0.2, "optB88-vdW": -0.33, "HSE06-D3(BJ)": -0.34, "ωB97M-V": -0.31, "spread": "0.14 eV (47%)"}, "reaction_energy_with_the_by_product_in_the_gas_eV": {"r²SCAN+rVV10": 0.03, "rev-vdW-DF2": 0.08, "optB88-vdW": -0.03, "HSE06-D3(BJ)": -0.04, "ωB97M-V": -0.06, "spread": "0.14 eV"}, "the_same_with_the_product_settled_to_a_lower_form_which_the_rates_do_not_use_eV": {"r²SCAN+rVV10": -0.5, "rev-vdW-DF2": -0.35, "optB88-vdW": -0.5, "HSE06-D3(BJ)": -0.54, "ωB97M-V": -0.63, "spread": "0.28 eV (56%)"}, "desorption_barrier_of_the_by_product_eV": {"r²SCAN+rVV10": 0.5, "rev-vdW-DF2": 0.4, "optB88-vdW": 0.44, "HSE06-D3(BJ)": 0.42, "ωB97M-V": 0.36, "spread": "0.14 eV (28%)"}, "vibrations": "calculated", "log10_prefactor_per_second_at_400_C": 13.0, "notes_on_the_results": {"doubts": ["Its top is that of an earlier step, on the one way that DFT traced back from its path's start, and another way might be lower."]}}, "log10_rate_of_the_fastest_reaction_per_site_per_second": {"r²SCAN+rVV10": [1.4, 1.0, 0.8], "rev-vdW-DF2": [0.5, 0.3, 0.2], "optB88-vdW": [1.8, 1.3, 1.0], "HSE06-D3(BJ)": [1.9, 1.4, 1.1], "ωB97M-V": [1.6, 1.1, 0.9], "spread": [1.4, 1.1, 0.9]}, "other_reactions": [{"equation": "O–H* + MoOCl₄ → O–MoCl₄(OH)*", "doubts": ["Some of these results are doubtful; see the notes after them."], "r²SCAN+rVV10": {"top_eV": -0.11, "reaction_energy_eV": -0.13}, "notes_on_the_results": {"doubts": ["At 400 °C its product mostly falls back.", "Its product is only a shoulder just past the saddle, and no settled form of it was found."]}}]}}, "co_reactant_on_the_clean_surface": {"TiC(100)": {"cell": "1.21 nm², 104 atoms before the gas, 3×3 k-points and 510 eV", "whole_molecule": {"held_by": "no bond or hydrogen bond, going by distances", "shortest_distances_Å": {"its H to the face's Ti": 2.24}, "bader_charge_of_the_bound_molecule_e": -0.02, "binding_energy_eV": {"r²SCAN+rVV10": -0.16, "rev-vdW-DF2": -0.13, "optB88-vdW": -0.13, "spread": "0.03 eV (19%)"}, "vibrations": "calculated", "desorption": {"log10_rate_constant_per_second": {"r²SCAN+rVV10": ["at once", "at once", "at once"], "rev-vdW-DF2": ["at once", "at once", "at once"], "optB88-vdW": ["at once", "at once", "at once"]}}}, "fastest_reaction_by_r²SCAN+rVV10_at_400_C": {"equation": "H₂ → H* + H*", "doubts": ["Some of these results are doubtful; see the notes after them."], "sort": "scission of its H–H bond", "lengths_at_its_top_Å": {"H–H, parting": 1.22}, "bader_charge_of_the_gas's_atoms_at_its_end_e": -0.03, "reaction_energy_eV": {"r²SCAN+rVV10": -1.02, "rev-vdW-DF2": -0.8, "optB88-vdW": -0.74, "spread": "0.28 eV (27%)"}, "vibrations": "calculated", "log10_prefactor_per_second_at_400_C": 11.7, "notes_on_the_results": {"doubts": ["Its reaction energy is that of a lower form of the product, to which no way was calculated."]}}}}, "co_reactant_on_what_the_precursor_leaves_at_250_C": {"SiO₂": {"the_fragment": "It's the product of O–H* + MoOCl₄ → O–MoOCl₃* + HCl. The fragment is taken as given. By r²SCAN+rVV10 at 250 °C and 10 Pa it forms at 10^1.4 s⁻¹ for each site. That first reaction has doubts of its own. An atom that is called the face's may be the fragment's.", "cell": "1.45 nm², 105 atoms before the gas, 1×1 k-points and 540 eV", "whole_molecule": {"held_by": "no bond or hydrogen bond, going by distances", "shortest_distances_Å": {"its H to the face's Cl": 3.47}, "bader_charge_of_the_bound_molecule_e": 0.0, "binding_energy_eV": {"r²SCAN+rVV10": -0.02, "rev-vdW-DF2": -0.02, "optB88-vdW": -0.03, "HSE06-D3(BJ)": -0.04, "ωB97M-V": -0.03, "spread": "0.02 eV"}, "vibrations": "calculated", "desorption": {"log10_prefactor_per_second_at_400_C": 11.1, "log10_rate_constant_per_second": {"r²SCAN+rVV10": [12.0, 11.8, 11.6], "rev-vdW-DF2": [11.9, 11.8, 11.6], "optB88-vdW": [11.9, 11.7, 11.6], "HSE06-D3(BJ)": [11.8, 11.7, 11.5], "ωB97M-V": [11.9, 11.7, 11.6], "spread": [0.2, 0.1, 0.1]}}}, "fastest_reaction_by_r²SCAN+rVV10_at_400_C": {"equation": "MoOCl₃* + H₂ → MoHOCl₂* + HCl", "sort": "transfer of its hydrogen to the fragment's Cl", "lengths_at_its_top_Å": {"H–H, parting": 0.79, "H–Cl, forming": 2.05, "Mo–H, forming": 2.06}, "barrier_eV": {"r²SCAN+rVV10": 1.24, "rev-vdW-DF2": 1.26, "optB88-vdW": 1.28, "HSE06-D3(BJ)": 1.26, "ωB97M-V": 1.21, "spread": "0.07 eV (6%)"}, "top_eV": {"r²SCAN+rVV10": 1.21, "rev-vdW-DF2": 1.24, "optB88-vdW": 1.25, "HSE06-D3(BJ)": 1.22, "ωB97M-V": 1.18, "spread": "0.07 eV (6%)"}, "reaction_energy_with_the_by_product_in_the_gas_eV": {"r²SCAN+rVV10": 1.04, "rev-vdW-DF2": 1.02, "optB88-vdW": 1.09, "HSE06-D3(BJ)": 0.84, "ωB97M-V": 0.74, "spread": "0.35 eV (34%)"}, "desorption_barrier_of_the_by_product_eV": {"r²SCAN+rVV10": 0.39, "rev-vdW-DF2": 0.35, "optB88-vdW": 0.45, "HSE06-D3(BJ)": 0.42, "ωB97M-V": 0.39, "spread": "0.10 eV (26%)"}, "vibrations": "calculated", "log10_prefactor_per_second_at_400_C": 8.9}, "log10_rate_of_the_fastest_reaction_per_site_per_second": {"r²SCAN+rVV10": [-8.8, -6.0, -4.2], "rev-vdW-DF2": [-9.0, -6.2, -4.3], "optB88-vdW": [-9.1, -6.2, -4.4], "HSE06-D3(BJ)": [-8.8, -6.0, -4.2], "ωB97M-V": [-8.5, -5.8, -4.0], "spread": [0.6, 0.4, 0.4]}, "other_reactions": [{"equation": "MoOCl₃* + H₂ → MoHCl₃(OH)*", "r²SCAN+rVV10": {"top_eV": 2.19, "reaction_energy_eV": 1.09}, "notes_on_the_results": {"doubts": ["At 400 °C its product mostly falls back."]}}]}}, "comparison": {"about": "These are calculated steps on ideal slabs, and no forecast of whether or where a film grows, even where the methods agree. A rule that we built on such steps called 22 of 50 published cases of selective deposition rightly (44%), where always saying “no selectivity” gets 25. What follows comes from the same states as the rates above. The precursor's uptake is how often an empty site gains it for at least a second. Where the bound molecule stays that long, every collision is assumed to count, less any that a calculated saddle before that state turns back. Otherwise it's the collisions times the chance of its likeliest reaction that leaves its central atom there. It has a range where a product can fall back or carry that atom off, or where the whole molecule, if it ignored its neighbours, would fill most sites but leaves within a second, as the further step that uses that state up takes a second or no time. Where r²SCAN+rVV10 has a by-product leave within that second, its calculated exit is the further step, and gives no range.", "log10_of_the_precursor's_uptake_on_TiC(100)_over_that_on_SiO₂": {"r²SCAN+rVV10": [2.7, 3.1, 3.3], "rev-vdW-DF2": [3.6, 3.8, 3.8], "optB88-vdW": [2.4, 2.8, 3.0], "spread": [1.0, 0.8]}, "at_400_C": "By r²SCAN+rVV10, on TiC(100) the precursor binds by 3.9 eV and stays, and is assumed to be taken up at every collision, which is an upper limit, as any barrier on its way in is left out. On SiO₂ the precursor is taken up by reacting (O–H* + MoOCl₄ → O–MoOCl₃* + HCl), at about 10^1 s⁻¹. On SiO₂ that reaction may have an easier way than the one that is given, so the rate may be too low. Its calculated uptake is at least tenfold faster on TiC(100) by all 3 methods. It's over 1 s⁻¹ on both by all 3 methods."}, "run_times": {"about": "Measured hours of all the calculations that this pair draws on, most of which other records share. A card is a GPU.", "programs": ["dft", "dft", "PET-MAD-S 1.6.0", "simple-dftd3 1.7"], "r²SCAN+rVV10": {"core_hours": 409.59}, "rev-vdW-DF2": {"core_hours": 49.67}, "optB88-vdW": {"core_hours": 40.51}, "HSE06-D3(BJ)": {"core_hours": 8.16, "card_hours": 0.06}, "ωB97M-V": {"core_hours": 15.48, "card_hours": 0.13}, "searches, and other runs": {"core_hours": 168.8, "card_hours": 0.1}}}